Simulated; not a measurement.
{"film": "amorphous In–Si–Zn oxide (In:Si:Zn = 3:1:2)", "defect": "one added H", "series": "Added H atoms in amorphous In–Si–Zn oxide (In:Si:Zn = 3:1:2), from site to site", "method": "Plane-wave PAW DFT in our DFT code, at the one k-point (¼, ¼, ¼) and at the film's own fixed lattice. r²SCAN found the structures, with the middle of a smooth cutoff at 330 eV in the searches and then at 540 eV. HSE06, DD-PBE0 and HISS are single points at those structures, at 510 eV. DD-PBE0 has 1/ε∞ = 0.282 of exact exchange, by the film's calculated ε∞, and HISS is a double range-separated hybrid. An even number of electrons was relaxed without spin, and then tested for a lower magnetic state in r²SCAN, but in the hybrids only at saddles with a narrow gap. \"HSE06, relaxed\" is no single point, but has each structure converged again in HSE06. At each charge DFT relaxed starting structures about the site, and for a full shell that stayed there a learned potential proposed more. The lowest form at the site was taken, which needn't be the lowest in the cell. Where hops were searched, it then settled, step by step, into any lower minimum that it reaches with its electrons kept, either over less than 0.2 eV or, if that minimum is no hop away, by a way no higher than its lowest hop. Values are for the settled form unless they say otherwise. H was searched throughout one sphere, of radius 3.5 Å about an O, so its forms lie at different places. At +1 it's a hydroxyl. At −1 it was searched as H⁻ on metal, and separately as a hydroxyl beside two electrons that metals trap within 4.2 Å of the H, and a level takes the lower of those in each method unless it says otherwise. That second search mostly began by drawing two metals together as the O between them made way, or by making room for a lone pair on any Sn, Sb or Ge. It had no learned potential, hops or settling, so how fast its form arises is unknown, and charge 0 wasn't started from it. A hop moves an O or H by over 1.5 Å to another site, or changes what an H is bonded to. It keeps any trapped electrons at every minimum and saddle on its way, and in r²SCAN has a barrier back of at least 0.15 eV. Its barrier is r²SCAN's highest saddle over the start, with no zero-point energy or correction for images. Where it has several, those within 0.1 eV of that one were tested too, and some lower ones, as where its prefactor is large. Its rate adds the waiting time over any of them that lengthens the wait by a quarter or more in some method. An untested one may still be the slowest. A rate is along that one way, and counts no time in any minimum but the start. A hop's end may fall further. A single hop may be undone, so these aren't the activation energies of diffusion. Climbing-image nudged elastic bands (NEBs) ran towards the likeliest neighbouring minima. A saddle was sought at each hump, and any that converged was relaxed down both sides, until saddles, or NEBs with no hump, joined the two ends, or a few rounds had run. The lowest hops found are given, with each sort of end in turn. Rates are from harmonic transition-state theory with quantum modes and no thermal expansion, times Skodje and Truhlar's tunnelling factor for a parabolic barrier. A prefactor is one saddle's rate divided by exp(−barrier/kT), so it includes the zero-point energy, which the barrier leaves out. Every method's rate has r²SCAN's prefactor, in which any other mode within 15 cm⁻¹ of zero counts as 15. The modes are the whole cell's, at the lower cutoff. Structures and charges are r²SCAN's. A metal counts as bonded to O and to H within 2.65 and 2.45 Å for In, 2.15 and 1.95 Å for Si and 2.5 and 2.25 Å for Zn. A bond to O is broken or made if it passes that by 0.15 Å on both sides. Coordinates are in Å from the O, the vacant site, the H or the middle of two H.", "film's_making": "The film is modelled by 6 cubic and periodic cells of 145 atoms, with no surface and no hydrogen of their own. They're fully oxidised (In at +3, Si at +4, Zn at +2), so no cation dopes them, and they have no carriers. A learned potential cooled each from a melt, at 30 K/ps from 1,900 to 700 K, at no pressure. Its cations began mixed at random, and cells so small can't show whether they would separate. r²SCAN relaxed the cells to zero pressure, though a cube keeps a shear stress, mostly of 1 to 2 GPa, and aged them: it put a vacancy (neutral, and +2) or a proton at each O, or a hydride beside each metal atom, relaxed, undid that and relaxed again, and kept forms that were over 0.04 eV lower with no O–O or metal–metal bond. A wider search can still find lower ones. A sputtered or ALD film isn't made so, and its structure may differ.", "known_errors": "A random sample of defects was repeated, across some tens of amorphous oxides of In or Sn with various other cations. At the same structures, 55 r²SCAN barriers differed in VASP by 0.04 eV (root mean square; 5% of their mean). Against the RPA at the same structures, 227 barriers differed by 14% of their mean in r²SCAN, 8% in HSE06, 7% in DD-PBE0 and 18% in HISS (root mean squares). On average r²SCAN's were 7% lower, and HISS's 7% higher. The following tests are of the same methods in amorphous In–Ga–Zn oxides, and not in this film. At 34 sites r²SCAN's search was repeated with twice the effort and another seed. Of their 50 lowest barriers, 37 stayed within 0.05 eV. The rest moved by a median of 24%, and three several-fold, mostly as the defect began in another form. At the full cutoff and with opposite finite differences, 12 hops' r²SCAN prefactors moved by 0.08 of a decade (root mean square; 20%), but the harmonic approximation itself wasn't tested. Converged again in cells eight times as large, in r²SCAN at the lower cutoff, 61 barriers moved by 0.10 eV (root mean square; 12% of their mean), and most where the defect rearranges the film widely. Nine more had saddles whose filled level lay over r²SCAN's conduction edge or within 0.3 eV of it, and at least four of those ionised. Even with their electrons kept at the defect, the nine fell by 25% on average (17% in HSE06 at those structures), and two by over 75%. ", "lab_check": "Nothing that this method gives for defects in this film has been checked against measurements. Against six measured amorphous oxides with Sn or Mg, HSE06's gaps were on average 31% too narrow, and HISS's and DD-PBE0's 12 and 15% off (root mean squares). What follows is of the same method in oxides of In, Ga and Zn alone. We found no measurement of single hops in a film, or of H⁻'s, so only H⁺'s long-range diffusion was tested. For H⁺ in crystalline In₂O₃, HSE06's diffusivity at 450 °C was 6 times the measured one, within our bar of 30 times, but its activation energy was 44% (0.21 eV) too high, which misses our bar of 25%. In amorphous InGaZnO₄, HSE06's diffusivity (a geometric mean of eight cells) was off from four measured ones by a factor of 12 (from the logarithms' root mean square), within the bar of 30, being about 12 times too low at 100 °C and 19 times too high at 400. Its activation energy was 54% (0.44 eV) over the slope through those four, which misses the bar of 25%, and the other methods' were 46 to 68% over. The search was widened after the first comparison, in which HSE06 had a factor of 14 and 61%. The four are from one study, by way of a later paper's figure, of films rich in H whose ratio we took to be 1:1:1, and don't lie on one line: deuterium's slope up to 200 °C is 0.89 eV, and H's from 300 °C is 1.29. In crystalline ZnO, where we set no bar as measured slopes disagree, HSE06's diffusivity at 300 °C was about 85 times two measured ones, which traps may lower. Models of films' anneals and transistors' drift that were built on like calculations have missed their tests against measurements.", "cell": {"atoms": "In30 Si10 Zn20 O85", "side_Å": 12.24, "film's_density_g/cm³": 5.81}, "site": "cell 3, site 112, an O that was chosen at random, apart from its cell's others", "charges": [{"charge": "+1", "start": {"hydrogen_is": "a hydroxyl", "hydrogen": [{"nearest_O_Å": 0.971, "next_O_Å": 2.26, "between_those_O_Å": 2.79, "nearest_O's_metals": "Zn at 2.11 Å (5 O), In at 2.22 Å (5 O), In at 2.56 Å (6 O)", "Bader_charge_e": 0.56}]}, "search": "18 relaxations at neighbouring places, 31 NEBs and 30 saddles", "hops": [{"hop": "the proton moves to another O", "saddles_on_the_way": 1, "H_moves_Å": [1.59], "film's_change": {"furthest_move": "Zn by 0.26 Å"}, "saddle": {"its_unstable_mode_moves_most": "H", "hydrogen": [{"nearest_O_Å": 1.162, "next_O_Å": 1.33, "between_those_O_Å": 2.4, "nearest_O's_metals": "In at 2.11 Å (5 O), In at 2.20 Å (5 O), In at 2.21 Å (5 O)", "Bader_charge_e": 0.6}], "atoms_within_3.5_Å_of_the_moving_H_xyz": "H 0.00 0.00 0.00; O -0.27 -0.92 -0.66; O 0.60 0.47 1.09; In 1.18 -1.61 0.85; Zn 2.20 1.51 0.49; In -2.02 -1.98 0.17; In -2.03 1.85 0.92; O -2.91 -0.07 0.65; In -0.36 -1.23 -2.74; O -0.55 -2.67 1.61; O -0.53 3.18 0.27; O -0.24 2.15 -2.52; O 2.56 -2.01 -0.77", "imaginary_wavenumber_cm⁻¹": 1004}, "end": {"hydrogen_is": "a hydroxyl", "hydrogen": [{"nearest_O_Å": 0.972, "next_O_Å": 2.42, "between_those_O_Å": 2.8, "nearest_O's_metals": "In at 2.13 Å (5 O), In at 2.21 Å (5 O), In at 2.35 Å (5 O)", "Bader_charge_e": 0.6}]}, "end_over_the_start_eV": {"r²SCAN": 0.26, "HSE06": 0.31, "DD-PBE0": 0.33, "HISS": 0.37, "HSE06, relaxed": 0.31}, "barrier_eV": {"r²SCAN": 0.62, "HSE06": 0.66, "DD-PBE0": 0.7, "HISS": 0.79, "HSE06, relaxed": 0.65}, "barrier's_range_across_methods": {"eV": 0.16, "percent_of_their_mean": 24}, "zero-point_change_eV": -0.13, "rates": {"100 °C": {"prefactor_THz": 1100.0, "log10_of_the_rate_per_second": {"r²SCAN": 6.6, "HSE06": 6.1, "DD-PBE0": 5.6, "HISS": 4.4, "HSE06, relaxed": 6.2}, "range_in_decades": 2.2, "H's_rate_over_D's": 5.1}, "250 °C": {"prefactor_THz": 280.0, "log10_of_the_rate_per_second": {"r²SCAN": 8.4, "HSE06": 8.0, "DD-PBE0": 7.7, "HISS": 6.8, "HSE06, relaxed": 8.2}, "range_in_decades": 1.6, "H's_rate_over_D's": 3.1}, "400 °C": {"prefactor_THz": 140.0, "log10_of_the_rate_per_second": {"r²SCAN": 9.5, "HSE06": 9.2, "DD-PBE0": 8.9, "HISS": 8.2, "HSE06, relaxed": 9.3}, "range_in_decades": 1.2, "H's_rate_over_D's": 2.5}}}, {"hop": "the proton moves to another O", "saddles_on_the_way": 2, "H_moves_Å": [4.31], "film's_change": {"furthest_move": "Zn by 0.46 Å", "bonds_broken": "1 In–O", "bonds_made": "1 In–O and 1 Zn–O"}, "saddle": {"its_unstable_mode_moves_most": "H", "hydrogen": [{"nearest_O_Å": 0.976, "next_O_Å": 1.92, "between_those_O_Å": 2.61, "nearest_O's_metals": "Si at 1.65 Å (4 O), In at 2.22 Å (6 O)", "Bader_charge_e": 0.61}], "atoms_within_3.5_Å_of_the_moving_H_xyz": "H 0.00 0.00 0.00; O 0.23 -0.78 0.54; O 1.25 1.05 -1.01; O -1.42 1.55 -0.54; Si -0.17 -0.57 2.12; In 1.82 -1.13 -0.98; Zn -1.73 -0.14 -1.64; In 0.25 2.42 0.47; O -0.01 -1.39 -2.08; O -0.51 0.98 2.38; O -2.89 -1.11 -0.42; O -1.53 -1.37 2.41; O 1.17 -1.10 2.90; O 1.87 2.16 1.77; O 3.38 -0.36 0.45", "imaginary_wavenumber_cm⁻¹": 188}, "end": {"hydrogen_is": "a hydroxyl", "hydrogen": [{"nearest_O_Å": 0.993, "next_O_Å": 1.55, "between_those_O_Å": 2.52, "nearest_O's_metals": "In at 2.27 Å (6 O), In at 2.33 Å (6 O), In at 2.36 Å (6 O), In at 2.58 Å (6 O)", "Bader_charge_e": 0.6}]}, "end_over_the_start_eV": {"r²SCAN": 0.46, "HSE06": 0.5, "DD-PBE0": 0.5, "HISS": 0.51, "HSE06, relaxed": 0.51}, "barrier_eV": {"r²SCAN": 0.89, "HSE06": 0.91, "DD-PBE0": 0.92, "HISS": 0.94, "HSE06, relaxed": 0.92}, "barrier's_range_across_methods": {"eV": 0.04, "percent_of_their_mean": 5}, "zero-point_change_eV": 0.0, "rates": {"100 °C": {"prefactor_THz": 3.4, "log10_of_the_rate_per_second": {"r²SCAN": 0.5, "HSE06": 0.2, "DD-PBE0": 0.1, "HISS": -0.1, "HSE06, relaxed": 0.1}, "range_in_decades": 0.6, "H's_rate_over_D's": 1.2}, "250 °C": {"prefactor_THz": 3.4, "log10_of_the_rate_per_second": {"r²SCAN": 3.9, "HSE06": 3.7, "DD-PBE0": 3.7, "HISS": 3.5, "HSE06, relaxed": 3.6}, "range_in_decades": 0.4, "H's_rate_over_D's": 1.2}, "400 °C": {"prefactor_THz": 3.4, "log10_of_the_rate_per_second": {"r²SCAN": 5.8, "HSE06": 5.7, "DD-PBE0": 5.6, "HISS": 5.5, "HSE06, relaxed": 5.6}, "range_in_decades": 0.3, "H's_rate_over_D's": 1.2}}}, {"hop": "the proton moves to another O", "saddles_on_the_way": 2, "H_moves_Å": [3.07], "film's_change": {"furthest_move": "Zn by 0.68 Å", "move_over_0.5_Å": "1 Zn", "bonds_broken": "1 In–O and 1 Zn–O"}, "saddle": {"its_unstable_mode_moves_most": "H", "hydrogen": [{"nearest_O_Å": 1.222, "next_O_Å": 1.25, "between_those_O_Å": 2.46, "nearest_O's_metals": "Si at 1.66 Å (4 O), In at 2.55 Å (5 O)", "Bader_charge_e": 0.61}], "atoms_within_3.5_Å_of_the_moving_H_xyz": "H 0.00 0.00 0.00; O 0.94 -0.07 -0.78; O -0.99 0.25 0.71; Si 0.01 0.42 -2.07; Si -0.29 1.08 1.97; O 1.26 0.53 1.90; O -0.58 1.87 -1.53; Zn 1.35 -1.43 1.58; O -1.31 -0.50 -2.28; O -0.37 -2.18 2.11; Zn -2.70 0.57 -1.45; In -2.62 -1.06 1.39; O -0.23 2.69 1.75; In 3.21 0.95 -0.25", "imaginary_wavenumber_cm⁻¹": 930}, "end": {"hydrogen_is": "a hydroxyl", "hydrogen": [{"nearest_O_Å": 0.996, "next_O_Å": 1.65, "between_those_O_Å": 2.61, "nearest_O's_metals": "Si at 1.70 Å (4 O), In at 2.35 Å (5 O)", "Bader_charge_e": 0.63}]}, "end_over_the_start_eV": {"r²SCAN": 0.63, "HSE06": 0.61, "DD-PBE0": 0.61, "HISS": 0.56, "HSE06, relaxed": 0.61}, "barrier_eV": {"r²SCAN": 0.97, "HSE06": 0.94, "DD-PBE0": 0.94, "HISS": 0.89, "HSE06, relaxed": 0.91}, "barrier's_range_across_methods": {"eV": 0.08, "percent_of_their_mean": 8}, "zero-point_change_eV": -0.06, "rates": {"100 °C": {"prefactor_THz": 71.0, "log10_of_the_rate_per_second": {"r²SCAN": 0.8, "HSE06": 1.2, "DD-PBE0": 1.2, "HISS": 1.8, "HSE06, relaxed": 1.6}, "range_in_decades": 1.1, "H's_rate_over_D's": 4.8}, "250 °C": {"prefactor_THz": 26.0, "log10_of_the_rate_per_second": {"r²SCAN": 4.1, "HSE06": 4.4, "DD-PBE0": 4.4, "HISS": 4.8, "HSE06, relaxed": 4.6}, "range_in_decades": 0.8, "H's_rate_over_D's": 3.0}, "400 °C": {"prefactor_THz": 15.0, "log10_of_the_rate_per_second": {"r²SCAN": 5.9, "HSE06": 6.1, "DD-PBE0": 6.1, "HISS": 6.5, "HSE06, relaxed": 6.4}, "range_in_decades": 0.6, "H's_rate_over_D's": 2.4}}}]}, {"charge": "−1", "start": {"hydrogen_is": "H on metal", "hydrogen": [{"nearest_O_Å": 2.446, "its_metals": "Zn at 1.56 Å (3 O), In at 1.89 Å (5 O)", "Bader_charge_e": -0.41}]}, "search": "63 relaxations at neighbouring places, 20 NEBs and 24 saddles", "hops": [{"hop": "from H on metal to a hydroxyl", "saddles_on_the_way": 1, "H_moves_Å": [1.26], "film's_change": {"furthest_move": "O by 0.65 Å", "move_over_0.5_Å": "1 O and 1 In", "bonds_broken": "1 In–O"}, "saddle": {"its_unstable_mode_moves_most": "H", "hydrogen": [{"nearest_O_Å": 1.404, "next_O_Å": 2.62, "between_those_O_Å": 3.0, "nearest_O's_metals": "In at 2.13 Å (6 O), In at 2.16 Å (6 O), In at 2.23 Å (4 O)", "its_metals": "Zn at 1.75 Å (3 O), In at 2.01 Å (4 O)", "Bader_charge_e": 0.01}], "atoms_within_3.5_Å_of_the_moving_H_xyz": "H 0.00 0.00 0.00; O -1.08 -0.52 0.73; Zn 1.45 0.56 -0.81; In 0.27 -1.97 -0.29; O -1.40 2.10 -0.70; O -0.49 2.14 1.80; In -2.78 0.63 0.13; In -0.93 0.28 2.73; O 2.66 -0.38 1.31; O -1.24 -2.23 -1.66; Si -0.67 3.01 0.46; O 1.29 1.61 -2.56; O 2.94 -0.57 -1.59; O 1.05 -3.00 1.33; O 0.93 -0.67 3.27", "imaginary_wavenumber_cm⁻¹": 1178}, "end": {"hydrogen_is": "a hydroxyl", "hydrogen": [{"nearest_O_Å": 0.979, "next_O_Å": 2.29, "between_those_O_Å": 2.88, "nearest_O's_metals": "In at 2.17 Å (6 O), In at 2.21 Å (6 O), In at 2.39 Å (4 O)", "Bader_charge_e": 0.54}], "trapped_electrons": {"of_the_highest_filled_level": "Zn with 3 O has 22% (and gains 0.54 e), In with 4 O has 20% (and gains 0.55 e)", "closest_of_those_metals": "Zn–In at 2.58 Å, against 3.09 in the perfect film"}}, "end_over_the_start_eV": {"r²SCAN": 0.02, "HSE06": -0.19, "DD-PBE0": -0.18, "HISS": -0.12, "HSE06, relaxed": -0.19}, "barrier_eV": {"r²SCAN": 0.79, "HSE06": 0.78, "DD-PBE0": 0.82, "HISS": 0.96, "HSE06, relaxed": 0.77}, "barrier's_range_across_methods": {"eV": 0.18, "percent_of_their_mean": 22}, "zero-point_change_eV": -0.07, "rates": {"100 °C": {"prefactor_THz": 180.0, "log10_of_the_rate_per_second": {"HSE06": 3.7, "DD-PBE0": 3.2, "HISS": 1.3, "HSE06, relaxed": 3.8}, "range_in_decades": 2.5, "H's_rate_over_D's": 3.7}, "250 °C": {"prefactor_THz": 64.0, "log10_of_the_rate_per_second": {"HSE06": 6.3, "DD-PBE0": 5.9, "HISS": 4.6, "HSE06, relaxed": 6.4}, "range_in_decades": 1.8, "H's_rate_over_D's": 2.3}, "400 °C": {"prefactor_THz": 42.0, "log10_of_the_rate_per_second": {"HSE06": 7.8, "DD-PBE0": 7.5, "HISS": 6.5, "HSE06, relaxed": 7.8}, "range_in_decades": 1.4, "H's_rate_over_D's": 1.9}}, "notes": ["At the saddle, in r²SCAN, the highest filled level lies over the conduction edge or within 0.3 eV of it, so in a larger cell the band may take its electrons.", "At the end, in r²SCAN, the highest filled level lies over the conduction edge or within 0.3 eV of it, so in a larger cell the band may take its electrons."]}, {"hop": "H moves among the metals", "saddles_on_the_way": 3, "H_moves_Å": [3.81], "film's_change": {"furthest_move": "O by 2.03 Å", "move_over_0.5_Å": "11 O, 2 Zn and 1 In", "bonds_broken": "5 In–O and 5 Zn–O", "bonds_made": "2 In–O and 5 Zn–O"}, "saddle": {"its_unstable_mode_moves_most": "H", "hydrogen": [{"nearest_O_Å": 2.466, "its_metals": "In at 1.91 Å (5 O), In at 2.22 Å (6 O), Zn at 2.23 Å (4 O)", "Bader_charge_e": -0.47}], "atoms_within_3.5_Å_of_the_moving_H_xyz": "H 0.00 0.00 0.00; In -1.32 -0.96 0.99; In 1.79 1.30 0.08; Zn -0.08 -0.60 -2.14; O 0.33 2.06 -1.32; O -1.26 -1.80 -1.14; O 2.26 -1.15 0.11; O 1.46 0.27 2.07; O -1.92 1.69 0.25; Si -1.35 1.96 -1.23; Si 1.79 -1.26 1.61; O 0.41 -2.05 1.79; O -1.82 0.69 -2.21; O -1.40 -0.11 3.15", "imaginary_wavenumber_cm⁻¹": 122}, "end": {"hydrogen_is": "H on metal", "hydrogen": [{"nearest_O_Å": 2.475, "its_metals": "In at 1.70 Å (4 O)", "Bader_charge_e": -0.3}]}, "end_over_the_start_eV": {"r²SCAN": 0.94, "HSE06": 0.76, "DD-PBE0": 0.74, "HISS": 0.68, "HSE06, relaxed": 0.76}, "barrier_eV": {"r²SCAN": 1.8, "HSE06": 1.73, "DD-PBE0": 1.76, "HISS": 1.86, "HSE06, relaxed": 1.74}, "barrier's_range_across_methods": {"eV": 0.13, "percent_of_their_mean": 8}, "zero-point_change_eV": -0.06, "rates": {"100 °C": {"prefactor_THz": 1200.0, "log10_of_the_rate_per_second": {"r²SCAN": -9.3, "HSE06": -8.3, "DD-PBE0": -8.6, "HISS": -10.1, "HSE06, relaxed": -8.4}, "range_in_decades": 1.8, "H's_rate_over_D's": 1.4}, "250 °C": {"prefactor_THz": 950.0, "log10_of_the_rate_per_second": {"r²SCAN": -2.4, "HSE06": -1.7, "DD-PBE0": -1.9, "HISS": -3.0, "HSE06, relaxed": -1.8}, "range_in_decades": 1.3, "H's_rate_over_D's": 1.2}, "400 °C": {"prefactor_THz": 830.0, "log10_of_the_rate_per_second": {"r²SCAN": 1.4, "HSE06": 2.0, "DD-PBE0": 1.8, "HISS": 1.0, "HSE06, relaxed": 1.9}, "range_in_decades": 1.0, "H's_rate_over_D's": 1.2}}}]}], "note_on_the_runs": "A run of rough relaxations has up to four, with the time of all and the steps of the longest.", "run_times": ["rough r²SCAN relaxations of a search, in our DFT code, 25 runs (146 atoms): 70 to 2,664 s each on 4 vCPUs (AMD EPYC, Intel Xeon).", "rough r²SCAN bands, with their saddles and descents, in our DFT code, 51 runs (146 atoms): 101 to 4,761 s each on 4 vCPUs (AMD EPYC, Intel Xeon).", "r²SCAN saddle search and single point, in our DFT code, 5 runs (146 atoms): 157 to 621 s each on 8 vCPUs (AMD EPYC, Intel Xeon).", "single points in HSE06, DD-PBE0, HISS, with the search for lower states, in our DFT code, 9 runs (146 atoms): 34 to 101 s each on one H100.", "HSE06 saddle search and single point, in our DFT code, 5 runs (146 atoms): 28 to 58 s each on one H100.", "r²SCAN relaxation and single point, in our DFT code, 5 runs (146 atoms): 186 to 379 s each on 8 vCPUs (Intel Xeon).", "HSE06 relaxation and single point, in our DFT code, 5 runs (146 atoms): 20 to 33 s each on one H100.", "the whole cell's rough r²SCAN force constants, by finite differences, in our DFT code, 7 runs (146 atoms): 127 to 172 s each on one H100.", "single points in HSE06, DD-PBE0, HISS, with the search for lower states, in our DFT code (146 atoms): 561 s on 16 vCPUs (AMD EPYC)."]}